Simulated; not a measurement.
{"formula": "Eu2Cu(SO4)2(TeO3)2", "space_group": "P-1", "property": "surface energy and work function", "of": {"face": "(0 1 1)", "termination": "half a plane of O, with O at 1.12 Å, half a plane of S at 1.23 Å, O at 1.48 Å, half a plane of O at 2.41 Å and Eu at 3.06 Å beneath it as cut"}, "method": {"name": "r²SCAN on a slab", "program": "dft", "known_error": "In our r²SCAN tests on four faces of Fe and Ni, work functions were 0.25 to 1.0 eV too low, and Fe's mean surface energy matched measurement; other magnets' are untested."}, "notes": ["The slab was started in the crystal's magnetic order, and no other was tried at the face.", "Its f electrons can settle in other orbitals than the crystal's, which isn't checked directly. In our tests that moved a metal's surface energy by about 0.1 J/m², and made an oxide's far too high.", "The surface stress is rough: in our test on one face of a metal, it went from 0.8 to 1.9 N/m with the mesh and the thickness.", "The moments are sizes, for each element's outermost atoms, however deep those lie. Each is within a sphere whose radius is about 0.4 of its atom's shortest bond, so a change in that bond at the face changes the value by that alone.", "The cut isn't flat, but goes round some atoms.", "The cut breaks 4.7 Cu–O (2.36 Å) and 4.7 Eu–O (2.48 Å) bonds per nm², for the two new faces together.", "The slab is bare and stoichiometric. A learned potential (PET-OMat) chose its cut and starting positions, from which r²SCAN relaxed it. A reconstruction may have been missed, and no other thickness was tried.", "The values leave out spin–orbit coupling.", "The remaining notes are on the crystal's structure and ground state.", "r²SCAN can make the volume of a compound of divalent Eu 5% too small. It also binds trivalent Eu too weakly, by about 0.6 eV for each Eu atom beyond its usual error, in our test against measurement.", "r²SCAN can give a metal moments that are too large, or that the real one lacks, and can choose the wrong order."], "caution": "The crystal's structure or ground state is in some doubt; see the notes after the results.", "structure": {"cell": {"a": 5.169, "b": 7.976, "c": 8.287, "alpha": 61.48, "beta": 74.55, "gamma": 85.27}, "sites": [["Eu", "2i", 0.0646, 0.2506, 0.5178], ["Cu", "1a", 0, 0, 0], ["Te", "2i", 0.4932, 0.729, 0.1482], ["S", "2i", 0.2609, 0.7443, 0.7556], ["O", "2i", 0.1567, 0.5835, 0.7435], ["O", "2i", 0.1367, 0.7421, 0.937], ["O", "2i", 0.1888, 0.9191, 0.5957], ["O", "2i", 0.2538, 0.9288, 0.1486], ["O", "2i", 0.2677, 0.5627, 0.3858], ["O", "2i", 0.2635, 0.1796, 0.7714], ["O", "2i", 0.4454, 0.2642, 0.2726]], "relaxed_in": "r²SCAN", "starting_structure": "a measured one from the Crystallography Open Database", "slab": {"atoms": 42, "thickness_A": 13.7, "surface_cell": {"a": 5.17, "b": 8.32, "gamma": 100.7}}}, "values": {"surface_energy_J_per_m2": 0.48, "work_function_eV": 8.38, "tensile_surface_stress_averaged_over_directions_N_per_m": 0.2, "outer_atoms_move_out_from_slab_middle_A": {"O": -0.11}, "moment_within_spheres_of_topmost_atoms_μB": {"Eu": 6.0, "Cu": 0.55}, "their_moment_within_spheres_in_the_crystal_μB": {"Eu": 6.09, "Cu": 0.5}}, "ground_state": {"method": "r²SCAN", "program": "dft", "energy_above_hull_meV_per_atom": 0, "magnetic_order": "ferromagnetic", "kind_of_order_is_decided_in_this_method": false}, "notes_on_the_results": {"notes": ["The remaining notes are on the crystal's structure and ground state.", "Its Eu has a moment of about 6 μB, which marks it as trivalent, or nearly so. The real trivalent ion has no moment in its ground state, since its orbital moment, which is left out here, cancels its spin. r²SCAN also puts its one empty majority-spin 4f level at or just above the Fermi level, which closes any real gap or makes it far too narrow.", "The magnetic order is undecided, since the lowest states are too close to rank with confidence.", "The ground state's Fermi level lies about 0.2 eV below a gap of about 1.0 eV, with 2 holes between them for every 21 atoms. r²SCAN puts europium's filled 4f states too high, which often closes a gap, and then makes its magnetic order unreliable. In that functional the crystal's electrons nearly fill whole bands, so the real one may well be a semiconductor."]}, "run_times": {"this_property": ["The learned potential PET-OMat, first guess at the structure, which DFT may not use (21 atoms): 14 s on 4 vCPUs (AMD EPYC).", "The learned potential PET-OMat, screening and relaxations of candidate slabs, 3 runs (at most 96 atoms): from 2.6 min (1 face) to 7.7 min (14 faces) on 16 vCPUs, summing to 14 min.", "r²SCAN relaxation in a fixed cell, 4 runs (spin-polarised, cell with vacuum): from 2.5 min (42 atoms, 35 k-points, 8 steps) to 8.3 min (84 atoms, 20 k-points, 8 steps) on 16 vCPUs (AMD EPYC), summing to 18 min.", "r²SCAN single point, 8 runs (spin-polarised): from 2.5 min (42 atoms, 77 k-points, cell with vacuum) to 7.7 min (84 atoms, 42 k-points, cell with vacuum) on 16 vCPUs, summing to 34 min.", "r²SCAN single point with band energies (42 atoms, 77 k-points, bands at 29 k-points, spin-polarised, cell with vacuum): 4.0 min on 16 vCPUs (AMD EPYC).", "Together these used 19 vCPU-hours.", "These runs were for 4 cuts of its faces together."]}}